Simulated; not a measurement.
{"formula": "InS", "space_group": "P-6m2", "property": "Seebeck coefficient against doping and temperature", "of": {"carriers": "electrons"}, "method": {"name": "Boltzmann equation at a constant relaxation time, on r²SCAN's bands with spin–orbit coupling and without rVV10", "program": "The DFT code and BoltzTraP2 26.3.1", "known_error": "In our only tests with gaps over 1 eV in r²SCAN, on three oxides and TiCoSb, whose gaps reach 2.2 eV, it fell short of all 14 measured coefficients, typically by a third. Our checks add no k-points between the lines that a note describes, so a value can occasionally be off by several times what they show, above all where many bands cross near an edge, as in a supercell."}, "notes": ["Each mass is that of one parabolic band with as many electrons and the same conductivity or Seebeck coefficient.", "The values without an axis are for grains of all orientations side by side.", "While one sign of carrier conducts, the coefficient depends on how the relaxation time changes with energy, and not on its length. The second set of values has scattering in proportion to the density of states, which in doped crystals missed measurements by more, nearly always falling short, and sometimes had the wrong sign.", "Doping only moves the Fermi level in the static crystal's bands, which is crude at 10²¹ per cm³. Phonon drag and polarons are left out, and whether the crystal can be so doped or so heated isn't calculated.", "The remaining notes are on the crystal's structure and ground state.", "The gap in r²SCAN+rVV10 is typically 20 to 30% too narrow, by our tests."], "caution": "Some of these results are doubtful; see the notes after them.", "structure": {"cell": {"a": 3.869, "c": 16.24}, "sites": [["In", "2g", 0, 0, 0.0859], ["In", "2h", "1/3", "2/3", 0.4141], ["S", "2g", 0, 0, 0.3421], ["S", "2i", "2/3", "1/3", 0.1579]], "relaxed_in": "r²SCAN+rVV10", "starting_structure": "a guess, made by putting other elements into another crystal's structure, and relaxing or resizing it with learned potentials"}, "values": {"net_doping_per_cm3": [1e+18, 1e+19, 1e+20, 1e+21], "seebeck_coefficient_microvolt_per_K": {"300 K": [-277, -110, -29, null], "600 K": [-369, -183, -63, null], "900 K": [-429, -240, -108, null]}, "seebeck_coefficient_with_scattering_by_density_of_states_microvolt_per_K": {"300 K": [-230, -72, -8, null], "600 K": [-314, -132, -17, null], "900 K": [-366, -176, -31, null]}, "seebeck_coefficient_by_axis_microvolt_per_K": {"a": {"300 K": [-278, -111, -31, null], "600 K": [-371, -186, -68, null], "900 K": [-435, -245, -117, null]}, "c": {"300 K": [-275, -107, -26, null], "600 K": [-364, -179, -54, null], "900 K": [-421, -230, -88, null]}}, "conductivity_over_relaxation_time_1e18_per_ohm_m_s": {"300 K": [0.15, 1.4, 10, null], "600 K": [0.14, 1.3, 10, null], "900 K": [0.12, 1.2, 9.3, null]}, "conductivity_over_relaxation_time_by_axis_1e18_per_ohm_m_s": {"a": {"300 K": [0.13, 1.3, 10, null], "600 K": [0.13, 1.2, 9.8, null], "900 K": [0.12, 1.1, 9.2, null]}, "c": {"300 K": [0.17, 1.6, 11, null], "600 K": [0.15, 1.5, 10, null], "900 K": [0.14, 1.3, 9.3, null]}}, "undoped_seebeck_coefficient_microvolt_per_K": {"600 K": -418, "900 K": -289}, "undoped_seebeck_coefficient_with_scattering_by_density_of_states_microvolt_per_K": {"600 K": -995, "900 K": -673}, "undoped_seebeck_coefficient_by_axis_microvolt_per_K": {"a": {"600 K": -894, "900 K": -606}, "c": {"600 K": 33, "900 K": 33}}, "undoped_conductivity_over_relaxation_time_1e18_per_ohm_m_s": {"600 K": 2.2e-05, "900 K": 0.0022}, "undoped_conductivity_over_relaxation_time_by_axis_1e18_per_ohm_m_s": {"a": {"600 K": 1.6e-05, "900 K": 0.0016}, "c": {"600 K": 3.4e-05, "900 K": 0.0032}}, "undoped_carriers_of_each_sign_per_cm3": {"600 K": 120000000000000.0, "900 K": 1.2e+16}, "fermi_level_above_the_conduction_band_bottom_eV": {"300 K": [-0.01, 0.08, 0.35, null], "600 K": [-0.09, 0.05, 0.34, null], "900 K": [-0.19, 0.01, 0.3, null]}, "conductivity_mass_in_electron_masses": {"300 K": [0.19, 0.2, 0.27, null], "600 K": [0.21, 0.22, 0.28, null], "900 K": [0.23, 0.24, 0.3, null]}, "seebeck_mass_in_electron_masses": {"300 K": [0.18, 0.19, 0.21, null], "600 K": [0.19, 0.19, 0.23, null], "900 K": [0.2, 0.21, 0.28, null]}, "highest_power_factor_over_relaxation_time_1e10_W_per_m_K2_s": {"300 K": 1.7, "600 K": null, "900 K": 23}, "doping_at_that_power_factor_per_cm3": {"300 K": 7e+18, "600 K": null, "900 K": 3e+20}, "seebeck_coefficient_at_that_power_factor_microvolt_per_K": {"300 K": -131, "600 K": null, "900 K": -104}, "with_a_coefficient_of_at_least_100_microvolt_per_K": {"highest_power_factor_over_relaxation_time_1e10_W_per_m_K2_s": {"600 K": 4.6}, "doping_at_that_power_factor_per_cm3": {"600 K": 2e+19}, "seebeck_coefficient_at_that_power_factor_microvolt_per_K": {"600 K": -136}}, "gap_of_these_bands_eV": 1.24}, "ground_state": {"method": "r²SCAN+rVV10", "program": "dft", "energy_above_hull_meV_per_atom": 14, "magnetic_order": "none"}, "notes_on_the_results": {"notes": ["The bands have a gap of 1.24 eV, against a gap of 1.24 eV without spin–orbit coupling.", "The sums count the calculated bands' states within 1.2 eV of the band edges, with BoltzTraP2's limit on the Fermi function's argument (fd._FD_XMAX) set to 60. For the second set, our script finds the mean squared velocity at each energy in bins of 0.005 meV, on up to eight randomly shifted k-meshes.", "BoltzTraP2 interpolated the bands from 166 k-points that symmetry leaves distinct, and misses further points near the edges by about 1 meV. The crystal's lattice planes lie up to 16.2 Å apart, so each k-point near a band edge was put on a line of 12 across the zone, at right angles to those planes. As a check, the sums were repeated with lines of half as many, and with a Fourier series that is smoother from one line to the next, each time with other random shifts. That changes the given tables of Seebeck coefficients and conductivities by 4% or less, with a coefficient's size taken as at least 86 μV/K and at most 500. Any that it changes by over 5%, or doesn't give, is null, as is an axis's coefficient wherever its conductivity is. So is any mass or power factor that rests on one, or itself changes by over 10%, or whose best doping isn't settled.", "The undoped values hang on the gap, and the coefficient above all on the assumption that electrons and holes have the same relaxation time. At 600 and 900 K they hold only for a perfect crystal, since a real one's defects can outnumber so few carriers. At 300 K so few carriers cross the gap that they aren't given.", "A null Seebeck coefficient at one doping is where the Fermi level would lie over 0.5 eV beyond the gap, which wasn't calculated.", "The highest power factor is sought among the dopings of 10¹⁷ to 10²¹ per cm³ that give the coefficient the carriers' own sign, and leave the Fermi level within 0.5 eV of the gap. At 900 K it is still rising at one of those limits.", "The remaining notes are on the crystal's structure and ground state.", "The crystal lies 14 meV per atom above another structure of this formula, a measured one (COD 1540925) in space group Pnnm."]}, "run_times": {"this_property": ["r²SCAN single point, 2 runs (8 atoms): 7 s (72 k-points) and 17 s (300 k-points) on 4 vCPUs (AMD EPYC).", "r²SCAN single point with band energies, 2 runs (8 atoms, 72 k-points): 10 s (bands at 3 k-points) and 18 s (bands at 56 k-points) on 4 vCPUs (AMD EPYC).", "r²SCAN+SOC single point with band energies, 3 runs (8 atoms, 72 k-points): from 13 s (bands at 28 k-points) to 26 s (bands at 23 k-points) on 16 vCPUs (Intel Xeon), summing to 53 s.", "r²SCAN+SOC single point with band energies (8 atoms, 72 k-points, bands at 103 k-points): 1.7 min on 4 vCPUs (Intel Xeon).", "BoltzTraP2, band interpolation and Boltzmann transport, 3 runs (8 atoms, 10 bands): from 22 s (166 irreducible k-points) to 30 s (136 irreducible k-points) on 4 vCPUs (AMD EPYC), summing to 75 s.", "Together these used 29 vCPU-minutes."]}}